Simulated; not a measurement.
{"property": "binding of a point defect to a dislocation", "host": "Si", "host_structure": "diamond-cubic", "dislocation": "30° Shockley partial", "burgers_vector": "1/6⟨112⟩, 2.22 Å long", "line": "⟨110⟩", "glide_plane": "{111}", "form": "glide set, with its core atoms paired along the line", "defect": "Nb in place of Si", "series": ["Substitutes for Si, and its vacancy, at the 30° Shockley partial in Si, by defect", "Nb in place of Si at the dislocations of Si, by dislocation", "Substitutional Nb at the 30° Shockley partial in diamond-cubic elements, by host"], "definition": "The defect's energy in the perfect crystal less that at its best place found at the core, each over the same cell without it, so that a positive value means attraction. The defect is defined by the atoms added and removed, and may take any shape. The main value has the Fermi level at the middle of each method's own gap, and on each side the charge that HSE06 makes stable there, among those found. The cores' own bands keep their filling.", "cell": "A periodic cell of 576 atoms, 15.4 Å long along the line, has two straight dislocations of opposite sign, joined by a ribbon of intrinsic stacking fault. Each lies 18 Å from the nearest other, and the cell was strained to cancel its mean stress, except along the line. One dislocation takes the defect.", "method": "Plane-wave PAW DFT in our DFT code, at 0 K, with no vibrations or spin–orbit coupling. Every run has a cutoff of 330 eV (the middle of its fade, and below the program's default for many elements) and Gaussian smearing of 0.01 eV. r²SCAN relaxed the structures, at its own lattice. The values in HSE06 and a dielectric-dependent r²SCAN hybrid (8.5% exact exchange, which is 1/ε∞ in r²SCAN) are single points on those. Each supercell's energy follows our DFT code's search for lower electronic states, magnetic ones included. The reference is a perfect supercell of 576 atoms with the same length along the line. Forces are under 0.02 eV/Å, at the k-point (¼, ¼, ¼). Charged cells have Kumagai and Oba's correction, with r²SCAN's static permittivity (a mean of 11.7), and the two cells are aligned by the potential at the atoms farthest from the cores. A charge counts only where our own test finds its carriers bound to the defect, and not spread through the cell or along a core. A carrier that only a hybrid's own relaxation would trap is missed.", "search": "At the core the learned potential PET-MAD made 79 relaxations, from unlike sites and from random leaps. At each charge of the main search another learned potential relaxed 59 starts. DFT relaxed 12 structures: the lowest of those and some sites picked for their strain or bonding, and at other charges its own lowest. The perfect crystal was searched likewise, with 9 in DFT.", "known_errors": "This kind of calculation missed its small check against measurements. In Si, r²SCAN binds neutral O 44% and neutral B 90% more strongly than measured, and neutral Au 53% more weakly, though measurements average over sites. A weaker check of sites, mostly against images of nitride alloys, passed with 9 of 10: in eight cases in GaN, AlN and diamond (four from one experiment) r²SCAN puts the solute on the observed side of the core, as its size alone would, and in GaN it picks the dislocation that gathers more Al, but not the one that gathers more Mg. Binding energies in other hosts, and the charge levels, are unchecked. In 15 repeats, a cell with 1.8 times the atoms changed r²SCAN's binding by 0.025 eV (3%) on average, and by up to 0.08 eV (20%) for a charged dopant in GaAs. In 5, a longer line changed it by 0.016 eV (1%) on average. In 29 random cases, two searches from different seeds, one twice as wide and neither with exchanges of atoms, gave main values within 0.05 eV in 25. For a vacancy and an interstitial in SiC they differed by 0.6 and 0.7 eV (19 and 66%). In 6 cases the energy at some charge differed by over 0.1 eV, so the other charges and the levels are less sure. On 67 bindings in 14 semiconductors, r²SCAN in VASP differed by 0.024 eV (2%) on average, and at most by 0.18 eV (43%), for Cu in InP. That leaves out five in which VASP ended in another spin state, and those in which it gave no value. In 58 tests of r²SCAN, PBEsol and RPBE on small cells, these settings gave forces within 0.5% of those at 600 eV with the default cores.", "charge": {"at_the_core": 0, "in_the_perfect_crystal": 0}, "binding_energy_eV": {"r²SCAN": 1.27, "HSE06": 1.27, "dielectric-dependent r²SCAN hybrid": 1.23}, "agreement": "All find attraction. They span 0.04 eV, or 3% of their mean size.", "by_charge": {"+1": {"r²SCAN at the core": "8 Si at 2.48–3.07 Å, 0.0 μB", "r²SCAN in the perfect crystal": "4 Si at 2.46–2.78 Å, 0.0 μB", "binding_eV": {"r²SCAN": 1.37, "HSE06": 1.42}}, "0": {"r²SCAN at the core": "8 Si at 2.47–3.05 Å, 1.0 μB", "r²SCAN in the perfect crystal": "4 Si at 2.51–2.52 Å, 1.0 μB", "binding_eV": {"r²SCAN": 1.27, "HSE06": 1.27}}, "−1": {"r²SCAN at the core": "9 Si at 2.48–3.07 Å, 0.0 μB", "r²SCAN in the perfect crystal": "4 Si at 2.50 Å, 2.0 μB", "binding_eV": {"r²SCAN": 0.94, "HSE06": 0.87}}, "−2": {"r²SCAN at the core": "7 Si at 2.54–2.80 Å, 1.0 μB, but not stable while the clean core is neutral, so the core itself may hold these carriers", "r²SCAN in the perfect crystal": "not calculated"}}, "charge_levels": {"about": "Transitions between the charges that count, in eV above the perfect crystal's valence edge, so with no shallow, hydrogen-like ones. HSE06 has only the charges that r²SCAN makes stable, or nearly so, in or near its gap, at the core or in the crystal. The core's are given only within the window in which the clean core stays neutral, as judged by the clean array's bands and by opening a bond to trap two carriers.", "r²SCAN": {"crystal's_gap": 0.77, "in_the_perfect_crystal": {"+1/0": 0.21, "0/−1": 0.39}, "window": [0.14, 0.73], "at_the_core": {"+1/0": 0.31}, "binding_eV_with_the_Fermi_level_at_the_window's_ends": [1.37, 0.94]}, "HSE06": {"crystal's_gap": 1.15, "in_the_perfect_crystal": {"+1/0": 0.4, "0/−1": 0.66}, "window": [0.16, 1.11], "at_the_core": {"+1/0": 0.55, "0/−1": 1.06}, "binding_eV_with_the_Fermi_level_at_the_window's_ends": [1.42, 0.87]}}, "by_place": {"about": "r²SCAN's binding at each unlike place that it relaxed, with the charge 0 there and in the perfect crystal.", "columns": ["x from the core's middle (Å)", "y", "the clean site's volume (% over the crystal's)", "nearest atoms", "binding (eV)"], "rows": [[-0.6, 1.3, 1.1, "8 Si at 2.47–3.05 Å", 1.27], [0.7, 1.2, 1.9, "6 Si at 2.46–2.97 Å", 1.11], [-1.4, -0.1, 8.3, "4 Si at 2.49–2.64 Å", 0.55], [-1.0, 3.0, -5.0, "6 Si at 2.46–2.75 Å", 0.26], [-9.5, -8.8, 0.1, "4 Si at 2.51–2.52 Å", 0.02, "between the dislocations"]]}, "structures_in_r²SCAN": {"about": "Of the main states. Atoms are given in Å from the guest, with z along the line, and at the core y normal to {111}. The crystal's nearest neighbours are 2.36 Å apart. A Löwdin charge depends on its basis, and suits only a comparison of the two places.", "clean_core": {"period_ang": 7.7, "in_7.70_ang_of_line": {"rings_of_3_4_5_or_7_atoms": {"5": 3}, "atoms_without_their_four_usual_neighbours": {}}, "shortest_and_longest_bonds_ang": {"Si–Si": [2.31, 2.46]}, "least_and_greatest_bond_angle_deg": [90, 126]}, "at_the_core": {"ang_from_the_core's_middle": 1.4, "side": "the extra half-plane's (compressed)", "clean_site's_Voronoi_volume_percent_over_the_crystal's": 1.1, "clean_site's_neighbours": {"Si": 4}, "electron's_potential_energy_at_the_clean_site_over_the_far_atoms'_eV": 0.02, "nearest_atoms": "8 Si at 2.47–3.05 Å", "ang_off_its_site": 1.07, "host_atoms_that_moved_over_0.3_bonds": 0, "Lowdin_charge_e": 0.37, "moment_added_to_the_cell_muB": 1.0, "guest's_Hirshfeld_moment_muB": 0.41, "atoms": ["Nb 0.00 0.00 0.00", "Si 0.82 1.78 1.51", "Si 0.86 -0.60 -2.28", "Si -2.44 -0.74 -0.18", "Si -1.10 -1.44 1.82", "Si -0.35 2.56 -0.51", "Si 2.30 -1.25 0.69", "Si -1.30 -1.49 -2.17", "Si -2.53 1.67 -0.33", "Si 0.76 1.73 -2.48", "Si 3.85 -0.70 -1.00", "Si 2.96 2.58 1.16", "Si -0.38 2.55 3.37"]}, "in_the_perfect_crystal": {"nearest_atoms": "4 Si at 2.51–2.52 Å", "ang_off_its_site": 0.0, "host_atoms_that_moved_over_0.3_bonds": 0, "Lowdin_charge_e": 0.6, "moment_added_to_the_cell_muB": 1.0, "guest's_Hirshfeld_moment_muB": 0.73, "relaxation_volume_from_the_cell's_pressure_ang3": 10.0, "atoms": ["Nb 0.00 0.00 0.00", "Si 1.20 -0.85 -2.04", "Si 1.20 -0.85 2.04", "Si -0.01 2.51 0.00", "Si -2.38 -0.82 0.00", "Si -0.01 0.00 -3.86", "Si -0.01 0.01 3.87", "Si 2.25 3.15 0.00", "Si -2.22 -3.17 0.00", "Si -1.13 3.18 -1.95", "Si -3.38 0.01 1.95", "Si -3.38 0.01 -1.95", "Si -1.13 3.18 1.95", "Si 3.39 -0.01 -1.94", "Si 1.13 -3.19 1.94", "Si 3.39 -0.01 1.95", "Si 1.14 -3.19 -1.95"]}}, "run_times": ["r²SCAN relaxation of the host alone in the dipole's cell, with a search for lower electronic states, in our DFT code (576 atoms): 293 s on 32 vCPUs (AMD EPYC).", "a search of a defect's sites and shapes, with the learned potential PET-MAD, 2 runs (576 atoms): 189 to 327 s each on 16 vCPUs (AMD EPYC).", "r²SCAN relaxation of the defect in the dipole's cell, with a search for lower electronic states, in our DFT code, 12 runs (576 atoms): 46 to 208 s each on one H100.", "relaxations with a learned potential, and not DFT, 7 runs (576 atoms): 5 to 12 s each on one shared H100.", "r²SCAN relaxation of the host after the guest has left, in the dipole's cell, with a search for lower electronic states, in our DFT code, 4 runs (576 atoms): 27 to 28 s each on one H100.", "HSE06 single point of the defect in the dipole's cell, with a search for lower electronic states, in our DFT code, 3 runs (576 atoms): 60 to 99 s each on one H100.", "HSE06 single point of the host alone in the dipole's cell, with a search for lower electronic states, in our DFT code (576 atoms): 46 s on one H100.", "r²SCAN relaxation of carriers that the clean core traps, in the dipole's cell, with a search for lower electronic states, in our DFT code, 2 runs (576 atoms): 335 to 360 s each on 32 vCPUs (AMD EPYC).", "dielectric-dependent r²SCAN hybrid single point of the defect in the dipole's cell, with a search for lower electronic states, in our DFT code (576 atoms): 96 s on one H100.", "dielectric-dependent r²SCAN hybrid single point of the host alone in the dipole's cell, with a search for lower electronic states, in our DFT code (576 atoms): 57 s on one H200.", "r²SCAN relaxation of the host alone in the perfect supercell, with a search for lower electronic states, in our DFT code (576 atoms): 321 s on 32 vCPUs (AMD EPYC).", "r²SCAN relaxation of the defect in the perfect supercell, with a search for lower electronic states, in our DFT code, 8 runs (576 atoms): 796 to 2,821 s each on 32 vCPUs (AMD EPYC).", "r²SCAN relaxation of the defect in the perfect supercell, with a search for lower electronic states, in our DFT code (576 atoms): 119 s on one H100.", "HSE06 single point of the defect in the perfect supercell, with a search for lower electronic states, in our DFT code, 2 runs (576 atoms): 51 to 180 s each on one H200.", "HSE06 single point of the host alone in the perfect supercell, with a search for lower electronic states, in our DFT code (576 atoms): 47 s on one H100.", "HSE06 single point of the defect in the perfect supercell, with a search for lower electronic states, in our DFT code (576 atoms): 156 s on one H100.", "dielectric-dependent r²SCAN hybrid single point of the defect in the perfect supercell, with a search for lower electronic states, in our DFT code (576 atoms): 182 s on one H200.", "dielectric-dependent r²SCAN hybrid single point of the host alone in the perfect supercell, with a search for lower electronic states, in our DFT code (576 atoms): 56 s on one H200."]}